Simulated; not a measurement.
{"formula": "SrCa4(PO4)3F", "space_group": "P6_3", "property": "refractive index and optical absorption", "method": {"name": "r²SCAN by independent particles, moved to HSE06's gap, without excitons, local fields, phonons or spin–orbit coupling", "program": "dft", "known_error": "In our tests on 54 crystals with direct gaps over 1.2 eV, it missed the refractive index measured below the gap by 3% on average, while Abbe numbers were about a quarter too high, and absorption near the edge was often only half the measured."}, "notes": ["The onsets share the error of HSE06's gap. In our tests on 19 crystals other than halides to which it gave over 6 eV, HSE06 missed the measured gap, mostly an edge of absorption, by 0.65 eV on average, and was usually too narrow.", "The remaining notes are on the crystal's structure and ground state.", "The gap in r²SCAN is typically 20 to 30% too narrow, by our tests."], "structure": {"cell": {"a": 9.402, "c": 6.987}, "sites": [["Sr", "2b", "1/3", "2/3", -0.0023], ["Ca", "2b", "1/3", "2/3", 0.4977], ["Ca", "6c", 0.0071, 0.2476, 0.2475], ["P", "6c", 0.0278, 0.3927, 0.7497], ["O", "6c", 0.0752, 0.3247, 0.5756], ["O", "6c", 0.0956, 0.3517, 0.9293], ["O", "6c", 0.113, 0.5817, 0.7306], ["O", "6c", 0.1597, 0.6844, 0.2636], ["F", "2a", 0, 0, 0.2686]], "relaxed_in": "r²SCAN", "starting_structure": "a calculated one from the Materials Project"}, "values": {"refractive_index_at_long_wavelengths": 1.65, "electronic_permittivity": 2.72, "refractive_index_at_589_nm": 1.66, "birefringence_at_long_wavelengths": 0.002, "birefringence_at_589_nm": 0.002, "abbe_number": 75, "onset_of_direct_absorption_at_1_per_μm_eV": 8.23, "onset_above_band_gap_eV": 0.75, "onset_of_direct_absorption_at_10_per_μm_eV": 8.55, "direct_absorption_at_589_nm_per_μm": 0, "efficiency_of_an_ideal_solar_cell_0.5_μm_thick_by_direct_absorption_percent": 0.0}, "ground_state": {"method": "r²SCAN", "program": "dft", "energy_above_hull_meV_per_atom": 4, "magnetic_order": "none"}, "notes_on_the_results": {"notes": ["Every transition is moved up by 1.08 eV, which makes the least direct gap 7.51 eV, as in HSE06. The band gap in HSE06 is 7.48 eV, and without phonons nothing is absorbed between the two.", "The transition across r²SCAN's least direct gap, at Γ, is weak: its Kane energy 2|p|²/m is 0.02 eV, as a mean over polarisations (0.03 across c and 0.00 along c). That is summed over the 2 transitions within about 0.03 eV of the lowest. The first transition at that point whose mean Kane energy is 1 eV or more lies 1.06 eV higher.", "Direct absorption that is under 1 per μm, but can still matter in a thick piece, begins at the least direct gap of 7.51 eV.", "The polarisations' onsets lie close together: their spread, from where one reaches 1 per μm to where all do, is 0.07 eV.", "Up to 15 eV, the mean ε₂, smoothed by 0.1 eV, has a peak of 3.8 at 11.0 eV."]}, "run_times": {"this_property": ["HSE06 single point with band energies (42 atoms, 12 k-points, bands at 5 k-points): 56 s on 16 vCPUs (AMD EPYC).", "r²SCAN single point with independent-particle optics (42 atoms, 36 k-points, 320 bands, k·p interpolation between the k-points): 4.0 min on 4 vCPUs (AMD EPYC).", "r²SCAN single point with independent-particle optics (42 atoms, 36 k-points, 1 k-point for the optics, 132 empty bands): 85 s on 4 vCPUs (AMD EPYC).", "Together these used 36 vCPU-minutes."]}}